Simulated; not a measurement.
{"formula": "CuAl2O4", "space_group": "Fd-3m", "property": "a structure, formation energy and energy above competing phases from up to four learned potentials", "method": {"name": "a look by learned potentials, starting from the crystal as relaxed in r²SCAN", "program": "UPET 0.3.1; MACE 0.3.16; ASE 3.30", "run_in": "the learned potential PET-OMATPES", "as_run": ["Learned potentials relaxed the crystal again, with its symmetry kept, so the structure and all values here come from their relaxations and not from DFT's. They give no moments and no gap. This is PET-OMATPES's structure."], "in_general": "Up to four learned potentials, and not DFT, relax the crystal, its elements and its likeliest competing phases: PET-MAD 1.6 and PET-OMATPES, which learned r²SCAN, and PET-OMat and MACE-MPA-0, which learned PBE. The first that suits it gives the values. None has dispersion or tells magnetic orders apart. For nine in ten dense, nonmagnetic crystals, volume was within 1% of r²SCAN's, and energy above competing phases within 25 meV per atom. ASE relaxes each structure, and our own scripts compare their energies. A gas is taken as a solid, with a fixed correction to r²SCAN's gas in the potentials that learned that functional.", "caveats": ["It is calculated as a normal spinel, with all the Cu on the tetrahedral sites. Real samples are partly inverted."]}, "notes": ["potential | learned from | space group | volume (Å³ per atom) | formation energy (eV per atom) | height above the lowest mixture (meV per atom) | height above the formula's lowest other listed structure (meV per atom)", "Fixed settings of the potentials' relaxations of a crystal and its competing phases, unless a run says otherwise: BFGS moves the atoms and the cell together, in steps of up to 0.15 Å, until the forces are under 0.003 eV/Å or ten energies in a row lie within 0.04 meV per atom. It stops after 300 steps, or fewer in a cell of over 20 atoms, and has then settled only if its energy moved by under 2 meV per atom in the last fifth of those steps."], "values": {"volume_in_a_learned_potential_at_its_own_relaxed_structure_in_Å³_per_atom": 9.35, "formation_energy_in_a_learned_potential_at_its_own_relaxed_structures_in_eV_per_atom": -2.528, "energy_above_competing_phases_in_a_learned_potential_at_its_own_relaxed_structures_in_meV_per_atom": 61}, "structure": {"origin_choice": 2, "cell": {"a": 8.081}, "sites": [["Cu", "8a", 0.125, 0.125, 0.125], ["Al", "16d", 0.5, 0.5, 0.5], ["O", "32e", 0.2643, 0.2643, 0.2643]], "relaxed_in": "r²SCAN", "starting_structure": "a calculated one from the Materials Project"}, "notes_on_the_results": {"notes": ["Learned potentials relaxed the crystal again, with its symmetry kept, so the structure and all values here come from their relaxations and not from DFT's. They give no moments and no gap. This is PET-OMATPES's structure.", "Relaxed CuAl₂O₄: space group Fd-3m, 14 atoms in the primitive cell, 9.35 Å³ per atom, 4.60 g/cm³", "{\"group\": \"Fd-3m\", \"origin\": 2, \"cell\": {\"a\": 8.061}, \"sites\": [[\"Cu\", \"8a\", 0.125, 0.125, 0.125], [\"Al\", \"16d\", 0.5, 0.5, 0.5], [\"O\", \"32e\", 0.2644, 0.2644, 0.2644]]}", "Neighbours: Cu has 4 O at 1.95 Å [CuO₄ tetrahedron]. Al has 6 O at 1.91 Å [AlO₆ octahedron, angles 83 to 97°]. O has 3 Al at 1.91 Å and 1 Cu at 1.95 Å. The shortest Al–Al distance is 2.85 Å, Cu–Al 3.34 Å and Cu–Cu 3.49 Å.", "PET-OMATPES | r²SCAN | Fd-3m | 9.35 | −2.528 | 61 | 1", "PET-OMat | PBE | Fd-3m | 9.69 | −2.256 | 61 | 3", "MACE-MPA-0 | PBE | Fd-3m | 9.74 | −2.212 | 56 | −5", "Each potential's energies are on its own scale. It relaxed the elements too, and the listed phases that were likeliest to compete: 6 compounds of other formulas and 2 other structures of this formula. In PET-OMATPES the energy above these competing phases is 61 meV per atom, which is the height above the mixture. The crystal lies within 5 meV per atom of the lowest other listed structure in that potential, which counts as a tie.", "PET-MAD is left out, since it learned from calculations without spin. Given the above, the following numbers count as no result, and can be far off. PET-MAD gave a volume of 9.41 Å³ per atom, a formation energy of −2.476 eV per atom, a height of 89 meV per atom above the lowest mixture and a height of 12 meV per atom above the formula's lowest other listed structure.", "In PET-OMATPES and PET-MAD, the lowest mixture is 71% Al₂O₃ (from the Materials Project, space group R-3c) and 29% CuO (from the Materials Project, space group P4_2/mmc), by atoms. In PET-OMat and MACE-MPA-0, it is 71% Al₂O₃ (from the Materials Project, space group R-3c) and 29% CuO (from the Materials Project, space group P4_2/mmc, relaxed from C2/c), by atoms. In each potential, the formula's lowest other listed structure is CuAl₂O₄ (from the Materials Project, space group Cm).", "Relaxing the crystal took 5 steps in PET-OMATPES (from PET-MAD's result), 4 steps in PET-OMat and 4 steps in MACE-MPA-0."]}, "run_times": {"this_calculation": ["The learned potentials MACE-MPA-0, PET-MAD, PET-OMat and PET-OMATPES, relaxation in each, 14 runs: from 16 s (1 atom) to 98 s (56 atoms) on 4 vCPUs, summing to 7.9 min."]}}